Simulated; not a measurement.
{"formula": "HgH2F3", "space_group": "P2_1/m", "property": "electric field gradients and quadrupole couplings", "method": {"name": "r²SCAN+rVV10", "program": "dft", "known_error": "These runs use's own PAW data, which differ from the ground state's."}, "notes": ["The gradients are for atoms at rest. Vzz is the tensor's principal value of largest size. A coupling is the size of eQVzz/h, for the isotope's tabulated quadrupole moment Q (Stone, IAEA, INDC(NDS)-0833, 2021). A site's number counts its element's sites in the structure's order.", "Spin–orbit coupling is left out, which can move the gradients at and beside Hg. In our tests it moved some heavy elements' by next to nothing, and Bi's in Bi₂Se₃ by over half.", "We haven't compared a gradient at Hg with measurement, so the known error doesn't cover it.", "Our tests had no ²H."], "caution": "The crystal's structure or ground state is in some doubt; see the notes after the results.", "structure": {"cell": {"a": 5.558, "b": 3.308, "c": 7.715, "beta": 96.75}, "sites": [["Hg", "2e", 0.1884, 0.25, 0.0559], ["H", "2e", 0.7197, 0.25, 0.2882], ["H", "2e", 0.7669, 0.25, 0.5609], ["F", "2e", 0.5849, 0.25, 0.1336], ["F", "2e", 0.697, 0.25, 0.6713], ["F", "2e", 0.8495, 0.25, 0.3906]], "relaxed_in": "r²SCAN+rVV10", "starting_structure": "a calculated one from the Alexandria database"}, "values": {"sites": {"Hg": {"Vzz_1e21_V_per_m2": -26.6, "asymmetry": 0.68, "Vzz_axis": "towards a neighbouring F", "isotope": "201Hg", "quadrupole_coupling_size_MHz": 249, "highest_NQR_line_MHz": 134}, "H1": {"Vzz_1e21_V_per_m2": 1.83, "asymmetry": 0.08, "isotope": "2H", "quadrupole_coupling_size_MHz": 0.126, "highest_NQR_line_MHz": 0.097}, "H2": {"Vzz_1e21_V_per_m2": 2.55, "asymmetry": 0.01, "isotope": "2H", "quadrupole_coupling_size_MHz": 0.176, "highest_NQR_line_MHz": 0.132}, "F1": {"Vzz_1e21_V_per_m2": 7.76, "asymmetry": 0.54}, "F2": {"Vzz_1e21_V_per_m2": 18.4, "asymmetry": 0.05}, "F3": {"Vzz_1e21_V_per_m2": 15.9, "asymmetry": 0.42}}}, "ground_state": {"method": "r²SCAN+rVV10", "program": "dft", "energy_above_hull_meV_per_atom": 34, "magnetic_order": "none"}, "notes_on_the_results": {"notes": ["At H1, H2, F1, F2 and F3, a coarser mesh of k-points may change the gradient by up to a quarter, or by 0.04 × 10²¹ V/m² where it is small.", "The remaining notes are on the crystal's structure and ground state.", "The ground state's bands, in r²SCAN+rVV10, touch or overlap only slightly, and that functional can close a real gap."]}, "run_times": {"this_property": ["r²SCAN+rVV10 single point with electric field gradients (12 atoms, 1,344 k-points): 27 s on 4 vCPUs (Intel Xeon).", "r²SCAN+rVV10 single point with electric field gradients on a coarser k-mesh as a check (12 atoms, 630 k-points): 48 s on 4 vCPUs (Intel Xeon).", "Together these used 5.0 vCPU-minutes."]}}